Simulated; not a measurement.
{"formula": "C12H8FeN4S2", "space_group": "C2/c", "property": "refractive index and optical absorption", "method": {"name": "r²SCAN+rVV10 by independent particles, moved to HSE06's gap, without excitons, local fields, phonons or spin–orbit coupling", "program": "dft"}, "notes": ["Local fields would lower the index and the absorption most for light polarised perpendicular to its layers. In our tests on four layered semiconductors, that index less the one within the layers was 0.2 to 0.6 too high, so a large birefringence may be half the real one, and a small one many times too small or of the wrong sign.", "The onsets share the error of HSE06's gap. In our tests on eight compounds of Cr, Fe, Co or Ni without moments, HSE06's gap was always wider than the measured one, by 0.5 to 2.3 eV, about as much as it lay above plain r²SCAN's.", "Coordinates of k are in the reciprocal axes of the conventional cell.", "The remaining notes are on the crystal's structure and ground state.", "The gap in r²SCAN+rVV10 is typically 20 to 30% too narrow, by our tests."], "caution": "Some of these results are doubtful; see the notes after them.", "values": {"refractive_index_at_long_wavelengths": 2.06, "electronic_permittivity": 4.26, "refractive_index_at_589_nm": 2.26, "refractive_index_at_589_nm_by_polarisation": {"at 37° from a": 1.8, "at 14° from c": 2.42, "along b": 2.49}, "birefringence_at_long_wavelengths": 0.519, "birefringence_at_589_nm": 0.688, "abbe_number": null, "onset_of_direct_absorption_at_1_per_μm_eV": 2.45, "onset_above_band_gap_eV": 0.0, "onset_of_direct_absorption_at_10_per_μm_eV": 2.68, "direct_absorption_at_589_nm_per_μm": 0, "efficiency_of_an_ideal_solar_cell_0.5_μm_thick_by_direct_absorption_percent": 13.5}, "structure": {"cell": {"a": 10.987, "b": 11.119, "c": 10.867, "beta": 113.21}, "sites": [["Fe", "4e", 0, 0.0027, 0.25], ["C", "4e", 0, 0.4362, 0.25], ["C", "4e", 0, 0.5681, 0.25], ["C", "8f", 0.0172, 0.2417, 0.6526], ["C", "8f", 0.0212, 0.3659, 0.651], ["C", "8f", 0.0906, 0.2461, 0.2227], ["C", "8f", 0.0911, 0.3701, 0.2175], ["C", "8f", 0.1473, 0.0003, 0.0648], ["N", "4e", 0, 0.1823, 0.25], ["N", "4e", 0, 0.8221, 0.25], ["N", "8f", 0.1031, 0.0024, 0.1467], ["H", "8f", 0.0284, 0.1907, 0.5731], ["H", "8f", 0.0372, 0.4101, 0.5698], ["H", "8f", 0.1653, 0.1951, 0.2042], ["H", "8f", 0.1663, 0.4141, 0.1928], ["S", "8f", 0.1987, 0.0044, 0.4425]], "relaxed_in": "r²SCAN+rVV10", "starting_structure": "a measured one from the Crystallography Open Database"}, "ground_state": {"method": "r²SCAN+rVV10", "program": "dft", "energy_above_hull_meV_per_atom": 249, "magnetic_order": "none"}, "notes_on_the_results": {"notes": ["The shift to HSE06's gap, of 1.15 eV, is probably set by d or f levels. It would then be false for the other transitions, and this spectrum far from the real one.", "Every transition is moved up by 1.15 eV, which makes the least direct gap 2.45 eV, as in HSE06. That is also its band gap.", "The transition across r²SCAN+rVV10's least direct gap, at the zone-boundary point k = (0, 1, 0), is weak: its Kane energy 2|p|²/m is 0.20 eV, as a mean over polarisations. That is summed over the 2 transitions within about 0.03 eV of the lowest. The first transition at that point whose mean Kane energy is 1 eV or more lies 2.27 eV higher.", "Some polarisation reaches 1 per μm at 2.45 eV, and at 3.00 eV all of them do, a spread of 0.55 eV. The first polarisation lies along b and the last at 48° from a, 90° apart.", "Up to 9 eV, the mean ε₂, smoothed, has 5 peaks, of which the lowest in energy and the most prominent are 2.7 at 3.0 eV, 4.2 at 3.5 eV, 6.7 at 5.7 eV and 4.2 at 6.7 eV.", "The mean index rises by 0.3035 from 656 to 486 nm, for an Abbe number of 4.2, which doesn't count, since the crystal absorbs at or near those wavelengths.", "Sunlight (AM1.5G) offers 6.9 mA/cm² above the band gap of 2.45 eV, of which a film 500 nm thick on a mirror, with no reflection at its front, absorbs 6.8. With only the radiative loss of a perfect absorber with that gap, a film's efficiency would be 13.5%.", "If this gap lies between the filled and the empty d levels of Fe, HSE06 may overstate it, since in pyrite it sets such levels over 1 eV farther apart than GW does (Zhang and Jiang, 2021, Front. Chem. 9, 747972). The onsets would then be too high, and the index too low.", "The remaining notes are on the crystal's structure and ground state.", "Its volume ends 11% smaller than in the measured structure from which it began. The calculation leaves out thermal and zero-point expansion.", "An atom of Fe has a shortest bond of 1.88 Å, against 2.11 in the starting structure. So it may have ended in a lower spin state than the real crystal's, and then the structure, moments and gap aren't the real one's."], "on_the_method": {"known_error": "In our test on pyrite, in which so large a shift was set by d levels, this method put the edge of absorption over 1 eV too high."}}, "run_times": {"this_property": ["HSE06 single point with band energies (54 atoms, 30 k-points, bands at 7 k-points): 1.9 min on 32 vCPUs (AMD EPYC).", "r²SCAN+rVV10 single point with independent-particle optics, 2 runs (54 atoms, 32 k-points): 27 s (1 k-point for the optics, 76 empty bands) and 13 min (151 empty bands) on 16 vCPUs (AMD EPYC).", "Together these used 4.6 vCPU-hours."]}}